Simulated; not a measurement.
{"formula": "Y3Pd3InAl2", "space_group": "Amm2", "property": "surface energy and work function", "of": {"face": "(0 1 0)", "termination": "half a plane of YPdIn, with Al at 1.52 Å beneath it as cut"}, "method": {"name": "r²SCAN on a slab", "program": "dft", "known_error": "In our r²SCAN tests, work functions were 0.2 eV too low on average and up to 0.7 (37 faces of 16 crystals), and five elements' mean surface energies within 21% of measurement; compounds' are untested."}, "notes": ["The surface stress is rough: in our test on one face of a metal, it went from 0.8 to 1.9 N/m with the mesh and the thickness.", "The cut leaves half of one plane on each side, and a face that ends in a whole plane can have very different values.", "The cut breaks 13.6 Y–Pd (2.89 to 3.13 Å), 6.8 Pd–Al (2.60 Å), 6.8 Y–Al (3.29 Å), 6.8 Y–In (3.30 Å), 3.4 Al–Al (3.04 Å), 3.4 In–Al (3.13 Å) and 3.4 Pd–In (2.90 Å) bonds per nm², for the two new faces together.", "The slab is bare and stoichiometric. A learned potential (PET-OMat) chose its cut and starting positions, from which r²SCAN relaxed it. A reconstruction may have been missed, and no other thickness was tried."], "values": {"surface_energy_J_per_m2": 1.47, "work_function_eV": 3.74, "tensile_surface_stress_averaged_over_directions_N_per_m": 1.4, "outer_atoms_move_out_from_slab_middle_A": {"Y": -0.18, "Pd": -0.41, "In": 0.11}}, "structure": {"cell": {"a": 3.949, "b": 12.589, "c": 7.431}, "sites": [["Y", "2a", 0, 0, 0], ["Y", "4d", 0, 0.2087, 0.3821], ["Pd", "2a", 0, 0, 0.6106], ["Pd", "4e", 0.5, 0.1713, 0.082], ["In", "2b", 0.5, 0, 0.3436], ["Al", "4e", 0.5, 0.1208, 0.7114]], "relaxed_in": "r²SCAN", "starting_structure": "a calculated one, made by putting other elements into a structure from the Materials Project or the Crystallography Open Database and relaxing it with the learned potential PET-OMat", "slab": {"atoms": 36, "thickness_A": 12.6, "surface_cell": {"a": 3.95, "b": 14.86, "gamma": 90.0}}}, "ground_state": {"method": "r²SCAN", "program": "dft", "energy_above_hull_meV_per_atom": 12, "magnetic_order": "none"}, "notes_on_the_results": {"notes": ["Another cut of this face gives 1.37 J/m², as the mean of its two sides.", "Another cut of this face gives 1.41 J/m², as the mean of its two sides."]}, "run_times": {"this_property": ["The learned potential PET-OMat, first guess at the structure, which DFT may not use (9 atoms): 7 s on 4 vCPUs (Intel Xeon).", "The learned potential PET-OMat, screening and relaxations of candidate slabs, 3 runs (at most 112 atoms): from 40 s (1 face) to 4.2 min (12 faces) on 16 vCPUs, summing to 5.5 min.", "r²SCAN relaxation in a fixed cell, 6 runs (cell with vacuum, 5 steps): from 20 s (18 atoms, 50 k-points) to 95 s (36 atoms, 30 k-points) on 16 vCPUs, summing to 4.3 min.", "r²SCAN single point, 11 runs: from 19 s (9 atoms, 1,232 k-points) to 1.9 min (18 atoms, 112 k-points, cell with vacuum) on 16 vCPUs, summing to 11 min.", "Together these used 5.5 vCPU-hours.", "These runs were for 6 cuts of its faces together."]}}